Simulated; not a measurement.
{"formula": "ZrCo2Si2", "space_group": "I4/mmm", "property": "shifts of the vibrations at Γ with pressure", "method": {"name": "harmonic modes at Γ, from force constants by perturbation theory in r²SCAN, in cells with 2% less and more volume, with the shape and atoms relaxed", "program": "The DFT code, with our own scripts for the modes and their slopes", "known_error": "In our only test on a metal, Sb, the slope was nearly twice the measured one, while in 14 insulators without moments, half of 62 measured slopes, all under 10 cm⁻¹ per GPa, were met within 0.4."}, "notes": ["A Grüneisen parameter is −d ln ν/d ln V, and a slope is that times the frequency over the bulk modulus, both at zero pressure and 0 K.", "In our tests on 20 non-magnetic metals in r²SCAN, 1.5 times the k-points along each axis changed the highest line's Grüneisen parameter by 3% or less in 18, and by 10 and 14% in the other two.", "In our tests, two codes' Grüneisen parameters differed by up to 0.15 for lines above 170 cm⁻¹, and mostly by up to 0.4 for those from 90 to 150, and none under 90 was compared.", "The k-points can move a metal's low modes far: in our tests a denser mesh raised one by half in one metal, and made a large imaginary one real in another."], "caution": "Some of these results are doubtful; see the notes after them.", "structure": {"cell": {"a": 3.72, "c": 9.598}, "sites": [["Zr", "2a", 0, 0, 0], ["Co", "4d", 0, 0.5, 0.25], ["Si", "4e", 0, 0, 0.3772]], "relaxed_in": "r²SCAN", "starting_structure": "a calculated one from the Materials Project"}, "values": {"highest_mode_slope_cm-1_per_GPa": 4.7, "highest_mode_gruneisen_parameter": 1.84, "least_gruneisen_parameter_of_modes_from_50_cm-1": 1.17, "modes": [{"frequency_cm-1": 173, "symmetry": "Eu", "allowed_in": "infrared", "gruneisen_parameter": 2.4, "slope_cm-1_per_GPa": 2.1, "kinetic_energy_and_motion": "Zr 63%, Co 34%"}, {"frequency_cm-1": 184, "symmetry": "A2u", "allowed_in": "infrared", "gruneisen_parameter": 2.35, "slope_cm-1_per_GPa": 2.2, "kinetic_energy_and_motion": "Zr 65%, Co 27%"}, {"frequency_cm-1": 241, "symmetry": "B1g", "allowed_in": "Raman", "gruneisen_parameter": 1.66, "slope_cm-1_per_GPa": 2.0, "kinetic_energy_and_motion": "Co 100%"}, {"frequency_cm-1": 256, "symmetry": "Eg", "allowed_in": "Raman", "gruneisen_parameter": 1.17, "slope_cm-1_per_GPa": 1.5, "kinetic_energy_and_motion": "Co 62%, Si 38%"}, {"frequency_cm-1": 380, "symmetry": "A2u", "allowed_in": "infrared", "gruneisen_parameter": 1.43, "slope_cm-1_per_GPa": 2.7, "kinetic_energy_and_motion": "Si 71%, Co 29%; stretches Co–Si"}, {"frequency_cm-1": 418, "symmetry": "Eu", "allowed_in": "infrared", "gruneisen_parameter": 1.5, "slope_cm-1_per_GPa": 3.2, "kinetic_energy_and_motion": "Si 76%, Co 22%; stretches Co–Si"}, {"frequency_cm-1": 426, "symmetry": "Eg", "allowed_in": "Raman", "gruneisen_parameter": 1.55, "slope_cm-1_per_GPa": 3.3, "kinetic_energy_and_motion": "Si 62%, Co 38%; stretches Co–Si"}, {"frequency_cm-1": 511, "symmetry": "A1g", "allowed_in": "Raman", "gruneisen_parameter": 1.84, "slope_cm-1_per_GPa": 4.7, "kinetic_energy_and_motion": "Si 100%; stretches Si–Si and Co–Si"}], "bulk_modulus_GPa": 199, "percent_change_of_axes_for_1_percent_of_volume": {"a": 0.34, "c": 0.32}}, "ground_state": {"method": "r²SCAN", "program": "dft", "energy_above_hull_meV_per_atom": 0, "magnetic_order": "none"}, "notes_on_the_results": {"notes": ["If it's really a metal, free electrons largely hide the infrared lines.", "A separate calculation of its harmonic spectrum, by frozen waves, found no imaginary mode at its own wavevectors."]}, "run_times": {"this_property": ["r²SCAN relaxation in a fixed cell (5 atoms, 1,600 k-points, 3 steps): 10 s on 4 vCPUs (Intel Xeon 6975P-C).", "r²SCAN relaxation in a fixed cell, 2 runs (5 atoms, 1,600 k-points, 3 steps): 5 to 9 s each on 16 vCPUs.", "r²SCAN relaxation in a fixed cell, 2 runs (5 atoms, 1,600 k-points): 6 s (1 step) and 7 s (2 steps) on 16 vCPUs (AMD EPYC).", "r²SCAN DFPT Γ-point phonons with their ground state, 3 runs (5 atoms, 1,600 k-points): 2.2 to 2.3 min each on 16 vCPUs (AMD EPYC), summing to 6.8 min.", "Together these used 2.0 vCPU-hours."]}}